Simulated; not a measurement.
{"formula": "BaCa2V2O8", "space_group": "R-3", "property": "refractive index and optical absorption", "method": {"name": "r²SCAN by independent particles, moved to HSE06's gap, without excitons, local fields, phonons or spin–orbit coupling", "program": "dft", "known_error": "In our tests on 54 crystals with direct gaps over 1.2 eV, it missed the refractive index measured below the gap by 3% on average, while Abbe numbers were about a quarter too high, and absorption near the edge was often only half the measured."}, "notes": ["The onsets share the error of HSE06's gap. In our tests on 35 oxides of early transition metals to which it gave over 4 eV, HSE06's gap was always wider than the measured one, mostly an edge of absorption, by 1.0 eV on average.", "Coordinates of k are in the reciprocal axes of the conventional cell.", "The remaining notes are on the crystal's structure and ground state.", "In our tests on thirteen oxides of pentavalent V, the gap in r²SCAN was from 13% narrower than the measured one to 30% wider, and more often wider."], "structure": {"cell": {"a": 5.562, "c": 19.838}, "sites": [["Ba", "3a", 0, 0, 0], ["Ca", "6c", 0, 0, 0.199], ["V", "6c", 0, 0, 0.4115], ["O", "6c", 0, 0, 0.3264], ["O", "18f", 0.0096, 0.4191, 0.2269]], "relaxed_in": "r²SCAN", "starting_structure": "a calculated one from the Open Quantum Materials Database"}, "values": {"refractive_index_at_long_wavelengths": 1.98, "electronic_permittivity": 3.92, "refractive_index_at_589_nm": 2.02, "refractive_index_at_589_nm_by_polarisation": {"across c": 2.01, "along c": 2.04}, "birefringence_at_long_wavelengths": 0.027, "birefringence_at_589_nm": 0.03, "abbe_number": 31, "onset_of_direct_absorption_at_1_per_μm_eV": 5.44, "onset_above_band_gap_eV": 0.05, "onset_of_direct_absorption_at_10_per_μm_eV": 5.46, "direct_absorption_at_589_nm_per_μm": 0, "efficiency_of_an_ideal_solar_cell_0.5_μm_thick_by_direct_absorption_percent": 0.0}, "ground_state": {"method": "r²SCAN", "program": "dft", "energy_above_hull_meV_per_atom": 0, "magnetic_order": "none"}, "notes_on_the_results": {"notes": ["Every transition is moved up by 1.25 eV, which makes the least direct gap 5.44 eV, as in HSE06. The band gap in HSE06 is 5.39 eV, and without phonons nothing is absorbed between the two.", "The transition across r²SCAN's least direct gap, at a point near k = (0.57, −0.21, 0.88), is weak: its Kane energy 2|p|²/m is 0.22 eV, as a mean over polarisations (0.16 across c and 0.33 along c). The first transition at that point whose mean Kane energy is 1 eV or more lies 1.63 eV higher. But absorption is strong just above that gap, so the transition across the least direct gap doesn't describe the edge.", "Up to 12 eV, the mean ε₂, smoothed, has peaks of 5.2 at 5.9 eV, 5.1 at 7.1 eV and 7.2 at 9.0 eV."]}, "run_times": {"this_property": ["HSE06 single point with band energies (13 atoms, 32 k-points, bands at 4 k-points): 14 s on 16 vCPUs (AMD EPYC).", "r²SCAN single point with independent-particle optics, 2 runs (13 atoms, 100 k-points): 13 s (1 k-point for the optics, 48 empty bands) and 4.5 min (64 empty bands) on 4 vCPUs (AMD EPYC).", "Together these used 23 vCPU-minutes."]}}